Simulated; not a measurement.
{"film": "amorphous In–Ga–Zn oxide (In:Ga:Zn = 2:1:1)", "defect": "one added F", "series": "Added F atoms in amorphous In–Ga–Zn oxide (In:Ga:Zn = 2:1:1), from site to site", "method": "Plane-wave PAW DFT in our DFT code, at the one k-point (¼, ¼, ¼) and at the film's own fixed lattice. r²SCAN found the structures, with the middle of a smooth cutoff at 330 eV in the searches and then at 540 eV. HSE06, DD-PBE0 and HISS are single points at those structures, at 510 eV. DD-PBE0 has 1/ε∞ = 0.267 of exact exchange, by the film's calculated ε∞, and HISS is a double range-separated hybrid. An even number of electrons was relaxed without spin, and then tested for a lower magnetic state in r²SCAN, but not in the hybrids. \"HSE06, relaxed\" is no single point, but has each structure converged again in HSE06. At each charge DFT relaxed starting structures about the site. Where a first round of those gave a form of the wanted sort, with an even number of electrons, a learned potential proposed more. The lowest form of that sort was taken, which needn't be the lowest in the cell. Where hops were searched, it then settled, step by step, into any lower minimum that it reaches with its charge kept, either over less than 0.2 eV or, if that minimum is no hop away, by a way no higher than its lowest hop. The film wasn't annealed about it. Only the ion F⁻ was searched, between the film's atoms or in the place of an O that it pushes out. The first starts lay within about 3.5 Å of the chosen O, and were followed wherever they relaxed to. A formation energy has the Fermi level at the same method's conduction edge, counts F from ½F₂ at rest, and has Kumagai and Oba's correction for a charge's images. The edges are from a 2×2×2 mesh through Γ. Electrons that spread over more than a quarter of the atoms are the band's, and give no value. Atoms' charges and spins, lengths and harmonic wavenumbers are r²SCAN's, the last with all but the defect's own atoms held. A free energy adds the ideal gases, those atoms' modes and an O₂'s spin states, less the chosen O's three modes for each O of the film that those atoms include or replace, and no other change in the film's vibrations or edges. To see whether the glass itself had relaxed, each of r²SCAN's forms was undone and relaxed, which can miss a gain. A form one hop away wasn't, and may include one. It's the end of a hop that was recorded, and others may end lower. In, Ga and Zn count as bonded to O, F or N within 2.65, 2.35 and 2.5 Å, and to Cl within 0.35 more. Two anions are bonded within 2.1 Å, or 2.3 with Cl. A metal's count of O leaves out an added O₂. Its bond to O is broken or made if it passes that length by 0.15 Å on both sides. Coordinates are in Å from the middle of the defect's anions, or from the O that has most of a lone hole, as are a form's distances to the chosen site and to other forms. The film's change leaves out any atom that is added or taken out, with its bonds.", "film's_making": "The film is modelled by 8 cubic, periodic and stoichiometric cells of 171 atoms, with no surface and no hydrogen of their own. A learned potential cooled each from a melt, at 10 K/ps from 1,900 to 700 K, at no pressure. r²SCAN relaxed the cells to zero pressure, though a cube keeps a shear stress of about 1 GPa, and aged them: it put a vacancy (neutral, and +2) or a proton at each O, or a hydride beside each metal atom, relaxed, undid that and relaxed again, and kept any form that was over 0.04 eV lower with no O–O or metal–metal bond. A wider search can still find lower ones. A sputtered or ALD film isn't made so, and its structure may differ.", "known_errors": "At 30 sites of ten such defects in three compositions, r²SCAN's search was repeated with up to twice the starts and other random shakes. Of their 55 forms, 51 kept their energy within 0.05 eV. The other four differed by 0.3 to 0.5 eV (20 to 35% of r²SCAN's mean gap), two each way, so a search can miss a lower form. In cells four times as large, relaxed again in r²SCAN at the lower cutoff and with no new search, 55 formation energies moved by 0.13 eV, and 39 levels by 0.12 (root mean squares; both about 9% of that gap). Those of charged added O, of two holes and of two trapped electrons moved by up to 0.5. At the same structures, 16 r²SCAN levels differed in VASP by 0.04 eV, and 47 formation energies by 0.08 (root mean squares; 3 and 6% of that gap).", "lab_check": "No energy or level of this defect in an amorphous film was compared with a measurement, so those and their trends with composition are unchecked. In crystals, the enthalpies of making ZnF₂ and GaF₃ from their metals' oxides and F₂, with O₂ given off, were compared with measured ones, at 298 K and with r²SCAN's harmonic modes. HSE06's were 2.5% off (0.05 eV for each F; a root mean square), within our bar of 0.2 eV, r²SCAN's and DD-PBE0's 3%, and HISS's 6%. HSE06's gap of amorphous InGaZnO₄ is 21% under measured ones, and DD-PBE0's and HISS's are 8 to 9% over.", "cell": {"atoms": "In36 Ga18 Zn18 O99", "side_Å": 13.0, "film's_density_g/cm³": 6.1}, "site": "cell 6, site 99, an O that was chosen at random, apart from its cell's others", "cell's_gap_eV": {"r²SCAN": 1.04, "HSE06": 2.12, "DD-PBE0": 2.97, "HISS": 3.05, "HSE06, relaxed": 2.19}, "calculated_static_permittivity_in_the_correction": 13.8, "charges": [{"charge": "−1", "starting_structures": "54", "it_is": "a fluoride ion", "its_anions": [{"atom": "F", "its_metals_(and_how_many_O_each_has)": "Zn at 2.02 Å (3 O), In at 2.13 Å (6 O)", "Bader_charge_e": -0.8}], "from_the_chosen_site_Å": 2.81, "film's_change": {"furthest_move": "In by 0.93 Å", "move_over_0.5_Å": "1 In and 4 O", "bonds_broken": "3 In–O and 1 Zn–O", "bonds_made": "1 In–O and 2 Ga–O"}, "atoms_within_3.5_Å_xyz": "F 0.00 0.00 0.00; Zn -1.39 -1.37 -0.54; In 0.21 0.74 1.98; Ga 1.13 1.80 -1.18; O 0.65 2.52 0.44; O 1.26 -1.13 2.08; O 2.45 0.47 -1.09; O 0.19 0.93 -2.56; O -2.75 -0.04 -0.34; O -0.06 -2.27 -1.66; In 1.41 -0.84 -2.43; O -1.68 1.91 1.86; O -1.41 -2.72 0.98; O -1.74 -0.60 2.75; Zn -1.25 3.06 0.36", "its_own_atoms'_wavenumbers_cm⁻¹": [409, 273, 203], "formation_energy_eV": {"r²SCAN": -2.81, "HSE06": -2.77, "DD-PBE0": -3.17, "HISS": -3.49, "HSE06, relaxed": -2.8}, "of_which_the_images'_correction_in_r²SCAN_eV": 0.04, "to_add_for_a_free_energy_eV": {"against": "1 bar of F₂", "100 °C": 0.33}}], "notes": ["At charge −1, the film doesn't go back once the defect is undone, but in r²SCAN stays 0.06 eV over where it began."], "note_on_the_runs": "A run of rough relaxations has up to four, with the time of all and the steps of the longest.", "run_times": ["rough r²SCAN relaxations of a search, in our DFT code, 17 runs (171 to 172 atoms): 148 to 1,670 s each on 4 vCPUs (AMD EPYC, Intel Xeon).", "relaxations with a learned potential, and not DFT (172 atoms): 8 s on one shared H100.", "r²SCAN relaxation and single point, in our DFT code, 3 runs (171 to 172 atoms): 341 to 500 s each on 8 vCPUs (AMD EPYC, Intel Xeon).", "single points in HSE06, DD-PBE0, HISS, with the search for lower states, in our DFT code (172 atoms): 69 s on one H100.", "HSE06 relaxation and single point, in our DFT code (172 atoms): 25 s on one H100.", "r²SCAN force constants by finite differences, in our DFT code, 2 runs (171 to 172 atoms): 271 to 394 s each on 8 vCPUs (AMD EPYC, Intel Xeon).", "the molecule F₂ in each method, with its modes, in our DFT code (2 atoms): 270 s on 8 vCPUs (AMD EPYC).", "rough r²SCAN relaxations of a search, in our DFT code (171 atoms): 40 s on 8 vCPUs (AMD EPYC).", "single points in HSE06, DD-PBE0, HISS, with the search for lower states, in our DFT code (171 atoms): 41 s on one H200.", "HSE06 relaxation and single point, in our DFT code (171 atoms): 22 s on one H200.", "single points in r²SCAN, HSE06, DD-PBE0, HISS, with the search for lower states, in our DFT code (171 atoms): 135 s on one H200.", "single points in HSE06, with the search for lower states, in our DFT code (171 atoms): 36 s on one H200."]}